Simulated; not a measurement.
{"formula": "AlP", "space_group": "F-43m", "property": "a first look at the mean thermal expansion and, from orthorhombic up, each axis's", "method": {"name": "quasi-harmonic phonons in a learned potential, starting from the crystal as relaxed in r²SCAN", "program": "the learned potential PET-OMAD", "settings": {"potential": "PET-OMAD"}, "run_in": "PET-OMAD", "by_quantity": ["bulk modulus: PET-OMAD, Reuss's bound at 300 K, on a structure that the potential relaxed and DFT didn't", "Grüneisen parameter, linear thermal expansion: PET-OMAD, quasi-harmonic to first order, on a structure that the potential relaxed and DFT didn't, at 300 K", "heat capacity: PET-OMAD, quasi-harmonic to first order, at constant pressure, on a structure that the potential relaxed and DFT didn't, at 300 K", "mean linear thermal expansion: PET-OMAD, quasi-harmonic to first order, on a structure that the potential relaxed and DFT didn't"], "in_general": "The potential, not DFT, relaxes the crystal, whose phonons are calculated with it pulled and pushed. Grüneisen's relation gives the expansion, at the volume of 0 K. A potential's phonons can change erratically with strain. Which axis expands most is often wrong. The potential gives the forces and stresses. Our own scripts relax the crystal and take its compliance and force constants by finite differences, phonopy interpolates those, and the scripts sum over the modes.", "caveats": ["This first-order formula was chosen here over the full quasi-harmonic one because it matched measured expansions better, and this crystal may have been among those compared."]}, "values": {"mean_linear_thermal_expansion_at_300_K_by_a_learned_potential_in_10⁻⁶/K": 2.9, "mean_linear_thermal_expansion_from_300_to_1000_K_by_a_learned_potential_in_10⁻⁶/K": 4.0, "mean_Grüneisen_parameter_at_300_K_by_a_learned_potential": 0.43, "thermal_pressure_coefficient_at_300_K_by_a_learned_potential_in_MPa/K": 0.71, "Reuss_bulk_modulus_at_300_K_by_a_learned_potential_in_GPa": "81.5 (and 83.2 at 0 K without vibrations)", "heat_capacity_at_constant_pressure_at_300_K_by_a_learned_potential_in_J/(K·mol_of_atoms)": 20.8, "thermal_expansion_along_a_at_300_K_by_a_learned_potential_in_10⁻⁶/K": 2.9, "thermal_expansion_along_b_at_300_K_by_a_learned_potential_in_10⁻⁶/K": 2.9, "thermal_expansion_along_c_at_300_K_by_a_learned_potential_in_10⁻⁶/K": 2.9}, "structure": {"cell": {"a": 5.479}, "sites": [["Al", "4a", 0, 0, 0], ["P", "4c", 0.25, 0.25, 0.25]], "relaxed_in": "r²SCAN", "starting_structure": "a measured one from the Crystallography Open Database"}, "notes_on_the_results": {"notes": ["Thermal expansion, quasi-harmonic to first order, in the learned potential PET-OMAD, which learned PBEsol. The potential itself relaxed the crystal, to 20.47 Å³ per atom, and every value here is for that structure, which DFT didn't relax. The phonons are on a dense mesh, with the crystal pulled and pushed a little. It leaves out electrons, spins, defects, melting and other changes of phase, and any anharmonicity beyond the modes' shift with strain.", "At 300 K the mean linear coefficient is 2.9 × 10⁻⁶/K. The mean coefficient is −0.9 at 100 K, 1.6 at 200 K, 3.6 at 400 K, 3.9 at 500 K, 4.2 at 700 K, 4.4 at 1000 K and 4.4 at 1300 K, and averages 4.0 from 300 to 1000 K. The modes and the stiffness are kept as at 0 K, so a real crystal's coefficient usually rises further when hot.", "At 300 K the coefficient is the mean Grüneisen parameter, 0.43, times the heat capacity, 1.67 J/(K cm³), over three times the bulk modulus, 81.7 GPa by Reuss's bound, all at the volume that zero-point motion gives at 0 K. The first two multiply to the thermal pressure coefficient, by which the pressure rises at fixed volume: 0.71 MPa/K.", "The lowest third of the modes, at 132 cm⁻¹ on average and with 51% of their kinetic energy on Al, have a Grüneisen parameter of −0.85, and add −2.2 × 10⁻⁶/K to the mean coefficient. For the middle third (331 cm⁻¹, 52% on P) those are 1.08 and 2.4, and for the highest (422 cm⁻¹, 51% on Al) 1.40 and 2.8.", "Modes with a negative Grüneisen parameter, which stiffen as the crystal swells, take 2.4 × 10⁻⁶/K from the mean coefficient, which is 45% of what the rest adds. They lie at 131 cm⁻¹ on average, with 51% of their kinetic energy on Al.", "Zero-point motion changes the static crystal's volume by +0.51%, and warming to 300 K by a further +0.06%. That takes the bulk modulus from the static crystal's 83.2 GPa to 81.5. The heat capacity at 300 K is 20.7 J/(K·mol of atoms) at constant volume, and 20.8 at constant pressure."]}, "run_times": {"this_calculation": ["The learned potential PET-OMAD, relaxation (2 atoms): 9 s on 4 vCPUs (AMD EPYC).", "The learned potential PET-OMAD, relaxation, and quasi-harmonic phonons in supercells (2-atom unit cell): 22 s on 4 vCPUs (AMD EPYC).", "Together these used 2.1 vCPU-minutes."]}}